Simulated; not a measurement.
{"reaction": "[PtCl(OH)₃(H₂O)₂] + Cl⁻ + H⁺ ⇌ [PtCl₂(OH)₂(H₂O)₂] + H₂O", "what": "Exchange of hydroxide, oxide or water for Cl⁻, and a proton, to give Pt(IV) with 2 × chloride, at a net charge of 0", "ligand": {"name": "chloride", "as_a_neutral_molecule": "HCl", "SMILES_without_its_movable_protons,_and_with_its_donors_numbered": "[Cl-:1]"}, "about": "An equilibrium in water at 25 °C and infinite dilution, of the sort that decides what wet etches, cleans and polishes dissolve and keep in solution. A complex here has one central atom, and is given in its lowest form found, with whatever number of bound waters that has. Ions and ligands are crossed to fill series, so many of these species would really precipitate, polymerise or react further, or form too slowly to be seen, and none of that is considered.", "series": ["Exchange of hydroxide, oxide or water for Cl⁻, and a proton, to give M(IV) with 2 × chloride, at a net charge of 0", "Exchange of hydroxide, oxide or water for L, with a charge of −1, and a proton, to give Pt(IV) with 2 × L, at a net charge of 0", "Exchange of hydroxide, oxide or water for Cl⁻, and a proton, to give Pt(IV) with n × chloride, at a net charge of 0", "Exchange of hydroxide, oxide or water for Cl⁻, and a proton, to give Pt(IV) with 2 × chloride, at a net charge of q"], "method": {"solvent": "There are two models of the water, both inside a continuum. The fuller one gives each solute 12 explicit outer waters, beyond any that are bound to its centre. The other has no outer waters. The continuum has no hydrogen bonds, and hydrates small or highly charged ions too weakly, so without outer waters a reaction that neutralises charge is often too favourable by many powers of ten.", "structures": "The learned potential OrbMol-v2, with a cheap continuum and corrections from DFT, searched the number of bound waters, the donors, the protons' places, the shape and the conformation. The lowest forms were then relaxed in B3LYP-D4 by PySCF, in C-PCM water with SMD's radii, with def2-SVP on H to F, def2-TZVP on heavier atoms (less the main groups' f functions), and diffuse functions on N, chalcogens and halogens. They were ranked by their free energy in ωB97M-V, the main method, less 8 kJ/mol for each bound water, which is our estimate of its gain from outer waters. The lowest was given outer waters, as were any close second and any likely form with one or two more bound waters, which may last only among outer ones. The lowest of those was then taken, by that method and the potential's vibrations, or by DFT's own where those were in doubt. It's used in every method. The model with no outer waters uses the form from which that cluster was begun, which needn't be its own lowest. Except under its clusters, a species is described below as it is with no outer waters.", "outer_waters": "The learned potential searched about 250 arrangements of the outer waters on that form, and B3LYP-D4 relaxed the whole of the likeliest cluster in which the solute keeps its protons and ligands. Its vibrations are from one-sided differences of DFT's forces, less the potential's estimate of their anharmonic error. A solute X has the chemical potential of X(H₂O)₁₂, less that of (H₂O)₁₂ at a twelfth of the liquid's concentration. One minimum so stands for the liquid's many arrangements. Bound waters may come off as it relaxes, which leaves more than 12 outer ones, and those further ones are subtracted at water's own chemical potential. The solute's conformation isn't searched again among the waters, so it may keep an inner hydrogen bond that they would really open. A free ligand, or an ion with only water's ligands, usually has the mean of two or three independent searches. Any CCSD(T) value with outer waters is ωB97M-V's, plus what CCSD(T) changes in the reaction without them, in which each proton is for this counted as H₃O⁺ less H₂O. There is none if a species has another form among the waters.", "free_energies": "All methods share the terms for nuclear motion: a rigid rotor with B3LYP-D4's unscaled harmonic vibrations, from differences of its forces, with Grimme's free-rotor entropy for modes under about 100 cm⁻¹. Small imaginary wavenumbers, which waters' nearly free turns often give, count as real. The terms include the spin's multiplicity and the symmetry number, which for a complex and its clusters is that of its donors on the nearest ideal polyhedron, halved if it's chiral and its ligand isn't. A linear complex has the whole molecule's, if that is larger. Other forms, conformers and orbital degeneracy aren't counted. Solutes are at 1 mol/L, and water is the pure liquid.", "energies": "Final energies are single points by PySCF, in the def2-TZVPD basis with density fitting, in SMD's continuum of water at 25 °C, with SMD18's radii for Br and I and at least 2 Å for each metal. Elements past Kr have def2's scalar-relativistic core potentials, and there is no other relativity, no spin–orbit coupling and no counterpoise correction. The second continuum is C-PCM, with 1.2 times the van der Waals radii (1.32 Å for H, and at least 2.4 Å for metals) and no surface tensions. The values in a vacuum are on the same structures. There most ions with two or more negative charges don't bind their last electrons, which only the basis holds in. CCSD(T) is a composite estimate of its basis limit in a vacuum, with ωB97M-V's solvation energy added: Hartree–Fock in quadruple zeta, MP2's correlation extrapolated from triple and quadruple zeta (both by PySCF), and Psi4's DLPNO-CCSD(T) less its local MP2 in triple zeta, with its normal cut-offs, but for a tight one on pairs and looser ones on triples. The bases are jun-cc-pV(n+d)Z for H, B to F and Al to Cl, cc-pwCVnZ for the d block, and aug-cc-pwCVnZ less its highest diffuse shell for the heavier p block, with core potentials from Cu on. The d block's outer cores and the heavier p block's d shells are correlated, and other cores are frozen. On 14 small reactions of ours, the local approximation was 0.014 eV (0.6% of their mean size) from canonical CCSD(T) on average, and at most 0.04 eV (3%), and bound every complex a little too weakly.", "water": "With outer waters, a water molecule's chemical potential is the step from (H₂O)₁₂ to (H₂O)₁₃, by the means of about 16 searches of each. Without them, it's that of one molecule in the continuum, at 55.34 mol/L.", "protons": "With outer waters, the proton's chemical potential is calculated, as the step from (H₂O)₁₂ to H⁺(H₂O)₁₂. Without them it isn't calculated: its hydration free energy is −1112.5 kJ/mol, which Tissandier and colleagues derived from measurements (as given by Kelly, Cramer and Truhlar, J. Phys. Chem. B 111, 408).", "properties": "Charges, spins and Wiberg's bond orders are of ωB97M-V's orbitals in SMD, in intrinsic atomic orbitals that are built on the free atoms' Hartree–Fock orbitals. The frontier levels are that calculation's too, where the lowest empty one is often a diffuse state, and the dipole is about the centre of mass.", "tests": "Of 464 species that were searched again with twice the starts, 13 came out over 14 kJ/mol lower with outer waters, which is 2.5 powers of ten in a constant, and 13 as much higher. The largest fall was 25 kJ/mol. Of 925 searches of outer waters on ions that had several, 1 ended over 25 kJ/mol above their middle one, or the lower of two. Such a stray is left out, but wouldn't be noticed in a complex with a ligand, which nearly always has only one. In 189 reactions with no outer waters, ωB97M-V/def2-QZVPPD was 2.9 kJ/mol from the main method on average (4.2% of their free energies' mean size). In 189 reactions with no outer waters, ωB97M-V by Psi4 was 0.9 kJ/mol from the main method on average (1.3% of their free energies' mean size).", "runs": "The runs below include those on rival forms, whose warnings needn't apply to the forms that are used."}, "results": [{"model": "with 12 outer waters", "equation": "[PtCl(OH)₃(H₂O)₂] + Cl⁻ + H⁺ ⇌ [PtCl₂(OH)₂(H₂O)₂] + H₂O", "known_error": "We found too few measured constants of this sort to check it. As a rough guide, this is the check of our binding constants. Against 553 binding constants that were measured, or follow from measured constants, ωB97M-V's values with 12 outer waters were 2.5 powers of ten off on average (50% of their mean size), with a mean error of +1.8.", "scatter": "Independent searches of one solute's outer waters scatter by about 6 kJ/mol, which here is a standard deviation of about 1.5 in the value.", "log₁₀ K of exchange": {"ωB97M-V": 2.6, "PBE0-D3(BJ)": 1.6, "r²SCAN-D4": 0.6, "CCSD(T)": 4.6}, "agreement": "The 4 methods agree in sign, and span 4.0, or 154% of ωB97M-V's value. They share the structures and the model of the water, whose errors aren't in that spread."}, {"model": "with no outer waters", "equation": "[PtCl(OH)₃(H₂O)₂] + Cl⁻ + H⁺ ⇌ [PtCl₂(OH)₂(H₂O)₂] + H₂O", "known_error": "We found too few measured constants of this sort to check it. As a rough guide, this is the check of our binding constants. Against 553 binding constants that were measured, or follow from measured constants, ωB97M-V's values with no outer waters were 9.3 powers of ten off on average (185% of their mean size), with a mean error of +9.3.", "log₁₀ K of exchange": {"ωB97M-V": 11.0, "PBE0-D3(BJ)": 14.5, "r²SCAN-D4": 12.9, "LC-ωPBE-D3(BJ)": 14.1, "CCSD(T)": 14.7}, "agreement": "The 5 methods agree in sign, and span 3.7, or 34% of ωB97M-V's value. They share the structures and the model of the water, whose errors aren't in that spread.", "in_another_continuum": {"ωB97M-V in C-PCM": 7.1}}], "free_energy's_parts_kJ_per_mol": {"ωB97M-V energy in a vacuum": -1464.2, "ωB97M-V SMD solvation": 246.3, "the protons' cited hydration": 1112.5, "B3LYP-D4 nuclear motion, with spin and symmetry": 42.5, "total with no outer waters": -62.9, "ωB97M-V change to the model with outer waters": 48.1, "total with 12 outer waters": -14.8}, "species": [{"species": "[PtCl(OH)₃(H₂O)₂]", "spin": "singlet", "spins_tried": ["singlet"], "coordination_number": 6, "shape": "octahedral", "opposite_each_other": ["Cl and OH", "H₂O and OH", "H₂O and OH"], "bonds_to_the_centre": [{"donor": "Cl", "B3LYP-D4_lengths_Å": [2.374], "ωB97M-V_bond_orders": [0.45]}, {"donor": "OH", "B3LYP-D4_lengths_Å": [1.96, 1.96, 1.993], "ωB97M-V_bond_orders": [0.61, 0.61, 0.5]}, {"donor": "H₂O", "B3LYP-D4_lengths_Å": [2.112, 2.114], "ωB97M-V_bond_orders": [0.27, 0.27]}], "ωB97M-V_charges_e": {"Pt": 1.64, "Cl": -0.58, "OH, on average": -0.49, "H₂O, on average": 0.2}, "most_positive_proton": {"on": "O", "ωB97M-V_charge_e": 0.45, "B3LYP-D4_bond_length_Å": 0.975}, "ωB97M-V_levels_eV": {"highest filled": -9.954, "lowest empty": -0.127}, "ωB97M-V_dipole_D": 6.73, "ωB97M-V_SMD_solvation_energy_kJ_per_mol": -139.5, "CCSD_T1_diagnostic": 0.0174, "B3LYP-D4_zero_point_energy_kJ_per_mol": 245.1, "symmetry_number": 1, "searched": {"relaxations by the learned potential": 264, "constitutions ranked by DFT": 5, "forms that DFT began to relax": 6}, "its_clusters_with_outer_waters": [{"hydrogen_bonds_given_to_the_outer_waters": 7, "hydrogen_bonds_taken_from_them": 7, "ωB97M-V_charge_on_them_e": 0.03, "B3LYP-D4_bonds_to_the_centre_Å": {"Cl": [2.355], "OH": [1.99, 1.992, 2.02], "H₂O": [2.064, 2.071]}, "ωB97M-V_chemical_potential_less_that_with_no_outer_waters_kJ_per_mol": -37.3}]}, {"species": "Cl⁻", "spin": "singlet", "ωB97M-V_most_negative_donor's_charge_e": -1.0, "ωB97M-V_levels_eV": {"highest filled": -8.9, "lowest empty": 2.17}, "ωB97M-V_dipole_D": 0.0, "ωB97M-V_SMD_solvation_energy_kJ_per_mol": -269.7, "CCSD_T1_diagnostic": 0.0066, "B3LYP-D4_zero_point_energy_kJ_per_mol": 0.0, "symmetry_number": 1, "its_clusters_with_outer_waters": [{"hydrogen_bonds_given_to_the_outer_waters": 0, "hydrogen_bonds_taken_from_them": 4, "ωB97M-V_charge_on_them_e": -0.25, "ωB97M-V_chemical_potential_less_that_with_no_outer_waters_kJ_per_mol": -32.2}, {"hydrogen_bonds_given_to_the_outer_waters": 0, "hydrogen_bonds_taken_from_them": 4, "ωB97M-V_charge_on_them_e": -0.27, "ωB97M-V_chemical_potential_less_that_with_no_outer_waters_kJ_per_mol": -30.5}, {"hydrogen_bonds_given_to_the_outer_waters": 0, "hydrogen_bonds_taken_from_them": 4, "ωB97M-V_charge_on_them_e": -0.26, "ωB97M-V_chemical_potential_less_that_with_no_outer_waters_kJ_per_mol": -31.9}]}, {"species": "[PtCl₂(OH)₂(H₂O)₂]", "spin": "singlet", "spins_tried": ["singlet"], "coordination_number": 6, "shape": "octahedral", "opposite_each_other": ["Cl and Cl", "H₂O and OH", "H₂O and OH"], "bonds_to_the_centre": [{"donor": "Cl", "B3LYP-D4_lengths_Å": [2.351, 2.351], "ωB97M-V_bond_orders": [0.47, 0.47]}, {"donor": "OH", "B3LYP-D4_lengths_Å": [1.964, 1.964], "ωB97M-V_bond_orders": [0.62, 0.62]}, {"donor": "H₂O", "B3LYP-D4_lengths_Å": [2.114, 2.114], "ωB97M-V_bond_orders": [0.27, 0.27]}], "ωB97M-V_charges_e": {"Pt": 1.53, "Cl, on average": -0.51, "OH, on average": -0.46, "H₂O, on average": 0.2}, "most_positive_proton": {"on": "O", "ωB97M-V_charge_e": 0.448, "B3LYP-D4_bond_length_Å": 0.977}, "ωB97M-V_levels_eV": {"highest filled": -10.293, "lowest empty": -1.098}, "ωB97M-V_dipole_D": 8.32, "ωB97M-V_SMD_solvation_energy_kJ_per_mol": -132.0, "CCSD_T1_diagnostic": 0.0169, "B3LYP-D4_zero_point_energy_kJ_per_mol": 212.0, "symmetry_number": 2, "searched": {"relaxations by the learned potential": 264, "constitutions ranked by DFT": 8, "forms that DFT began to relax": 7}, "B3LYP-D4_harmonic_wavenumbers_cm⁻¹": "46i 102 129 135 146 158 163 207 209 219 228 243 246 314 324 410 412 606 608 652 664 785 798 1058 1063 1592 1595 3675 3681 3740 3742 3747 3750", "B3LYP-D4_atoms_Å": "Pt 0.000 0.000 0.000; Cl -1.016 2.070 -0.461; Cl 1.015 -2.070 0.458; O 0.065 0.436 1.914; O -1.781 -0.813 0.155; O -0.023 -0.469 -2.061; O 1.910 0.879 -0.217; H -1.637 -1.703 0.519; H 0.651 -1.133 -2.301; H -0.441 1.259 2.018; H 2.252 1.151 0.656; H 1.890 1.692 -0.755; H -0.881 -0.868 -2.303", "its_clusters_with_outer_waters": [{"hydrogen_bonds_given_to_the_outer_waters": 6, "hydrogen_bonds_taken_from_them": 6, "ωB97M-V_charge_on_them_e": 0.14, "B3LYP-D4_bonds_to_the_centre_Å": {"Cl": [2.35, 2.354], "OH": [1.991, 1.994], "H₂O": [2.075, 2.083]}, "ωB97M-V_chemical_potential_less_that_with_no_outer_waters_kJ_per_mol": -22.7}], "the_first_cluster's_B3LYP-D4_atoms_Å": "Pt 0.000 0.000 0.000; Cl -1.379 1.874 -0.333; Cl 1.382 -1.880 0.307; O 0.213 0.420 1.935; O -1.616 -1.085 0.435; O -0.214 -0.450 -2.023; O 1.683 1.119 -0.471; H -1.358 -1.684 1.161; H 0.612 -0.839 -2.457; H -0.524 1.014 2.223; H 2.052 1.542 0.365; H 1.534 1.864 -1.173; H -0.958 -1.123 -2.142; O -3.596 0.149 1.928; H -2.922 -0.226 1.311; H -3.625 -0.506 2.662; O -3.302 -1.733 3.987; H -2.332 -1.786 3.807; H -3.372 -1.336 4.868; O -0.686 -1.810 3.195; H 0.032 -2.408 3.449; H -0.253 -0.995 2.831; O 2.441 1.886 1.921; H 1.612 1.383 2.149; H 2.256 2.809 2.151; O 1.892 -1.330 -3.311; H 1.976 -2.293 -3.382; H 2.683 -1.014 -2.803; O 1.709 0.565 -5.299; H 1.778 -0.242 -4.737; H 1.769 0.260 -6.217; O -0.430 1.720 -3.890; H 0.228 1.354 -4.522; H -0.545 1.000 -3.238; O 3.783 -0.055 -1.881; H 4.493 -0.473 -1.370; H 3.134 0.286 -1.225; O 1.469 2.904 -2.281; H 2.275 2.702 -2.818; H 0.724 2.600 -2.857; O -2.244 -2.095 -1.947; H -2.014 -3.031 -2.055; H -2.157 -1.908 -0.974; O -1.840 1.899 3.091; H -2.551 1.330 2.698; H -1.815 1.649 4.027; O 3.605 2.012 -3.798; H 3.848 1.306 -3.163; H 3.031 1.553 -4.450"}], "run_times": ["a search by a learned potential (OrbMol-v2, with a cheap continuum), with single points by B3LYP-D4 in C-PCM water in PySCF, 3 runs (3 to 14 atoms): 18 to 111 s each on 8 vCPUs (AMD EPYC).", "relaxation of the likeliest forms by B3LYP-D4 in C-PCM water, in PySCF, 3 runs (13 to 16 atoms): 56 to 433 s each on 8 vCPUs (AMD EPYC, Intel Xeon).", "a search by a learned potential (OrbMol-v2, with a cheap continuum), with single points and forces by B3LYP-D4 in C-PCM water in PySCF, 2 runs (14 to 16 atoms): 183 to 191 s each on 8 vCPUs (AMD EPYC).", "relaxation of the likeliest forms by B3LYP-D4 in C-PCM water, in PySCF (3 atoms): 17 s on 4 vCPUs (AMD EPYC).", "vibrations by B3LYP-D4 in C-PCM water, in PySCF (3 atoms): 5 s on 4 vCPUs (AMD EPYC).", "def2-TZVPD single points in PySCF, in four functionals in SMD water, and in ωB97M-V also in C-PCM and a vacuum, 9 runs (1 to 14 atoms): 9 to 393 s each on 4 vCPUs (AMD EPYC, Intel Xeon).", "vibrations by B3LYP-D4 in C-PCM water, in PySCF, 2 runs (13 to 14 atoms): 192 to 197 s each on 16 vCPUs (AMD EPYC).", "a search of outer waters by a learned potential (OrbMol-v2, with a cheap continuum), 5 runs (37 to 50 atoms): 419 to 1,136 s each on 32 vCPUs (AMD EPYC).", "relaxation with outer waters by B3LYP-D4 in C-PCM water, in PySCF, 5 runs (37 to 50 atoms): 310 to 744 s each on 16 vCPUs (AMD EPYC, Intel Xeon).", "vibrations with outer waters by B3LYP-D4 in C-PCM water, in PySCF, 7 runs (37 to 50 atoms): 642 to 2,053 s each on 32 vCPUs (AMD EPYC, Intel Xeon).", "def2-TZVPD single points in PySCF, in three functionals in SMD water, 2 runs (49 to 50 atoms): 1,249 to 1,339 s each on 16 vCPUs (AMD EPYC, Intel Xeon).", "single point by B3LYP-D4 in C-PCM water, in PySCF (1 atoms): 11 s on 4 vCPUs (AMD EPYC).", "def2-TZVPD single points in PySCF, in three functionals in SMD water, 3 runs (37 atoms): 535 to 639 s each on 8 vCPUs (AMD EPYC, Intel Xeon)."]}